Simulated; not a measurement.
{"formula": "LiNbO3", "space_group": "R3c", "property": "a dopant's or impurity's charge states, levels and formation energy", "of": {"defect": "interstitial Ti"}, "series": ["Guests between the atoms in LiNbO3 (R3c)", "Ti between the atoms in different crystals"], "results": {"r²SCAN": {"method": {"name": "r²SCAN supercell at one k-point, searched from several starting structures in PBEsol, corrected for its size, and set against HSE06's band edges, with the energies of the states that are stable or nearly so from a larger supercell of 190 atoms", "program": "VASP 6.6.1 for the supercells and the alignment of the band edges, and our DFT code for the host's permittivities, gap in HSE06 and competing phases, with our own scripts for the search, the relaxations and the size correction", "known_error": "As it's run here, against 10 measured levels of interstitials (all in Si or Ge), this method was 0.08 eV off on average, or 7% of the gap (18% at worst), where guessing mid-gap is 27% off. Any that it didn't find in the gap (2) count as at its edge. That passed our mark. The tests of the method as it's run here weren't blind: the calculation, and our rules for which values count, were refined after results on those cases had been seen, though nothing was fitted to them. Formation energies were checked only for 8 interstitial 3d metals in Si, and were 0.43 eV (16%) from measured ones on average, and mostly too low.", "formation_energies": "They are VASP's, all lowered by 0.17 eV, which is our DFT code's difference from it on single points at a charge of +4, each with its own elements. That is because VASP's PAW files here are lighter."}, "values": {"host_band_gap_in_HSE06_eV": 5.03, "stable_charges": null, "transition_levels": [{"charges": "+4/+3", "above_valence_band_eV": null, "below_conduction_band_eV": null}, {"charges": "+3/+2", "above_valence_band_eV": null, "below_conduction_band_eV": null}, {"charges": "+2/+1", "above_valence_band_eV": null, "below_conduction_band_eV": null}], "formation_energy_with_fermi_level_at_valence_band_top_eV": {"+4": -14.06, "+3": null, "+2": -6.2, "+1": null}, "formation_energy_with_fermi_level_in_mid_gap_eV": -4.0, "growth_for_these_energies": {"favours_the_defect": "most", "chemical_potentials_from_elements_at_0_K_eV": {"Ti": -2.89}, "in_equilibrium_with": ["solid LiNbO₂ from the Materials Project", "solid TiO₂ from the Materials Project"]}, "unpaired_electrons": {"+4": 0, "+3": 1, "+2": 0}}, "bader_charges": {"method": "Bader's partition of r²SCAN's density in our DFT code, on VASP's structures and spins, in units of e. They are usually much smaller than formal charges.", "by_the_cell's_charge": {"+4": {"guest": 2.35, "nearest_neighbours": [{"element": "O", "count": 6, "mean_charge": -1.26, "in_the_perfect_crystal": -1.26}]}, "+2": {"guest": 1.98, "nearest_neighbours": [{"element": "Li", "count": 1, "mean_charge": 0.88, "in_the_perfect_crystal": 0.91}, {"element": "O", "count": 6, "mean_charge": -1.31, "in_the_perfect_crystal": -1.26}]}}}, "second_code": {"method": "Our DFT code repeated the stable states in r²SCAN as single points on VASP's structures and spins, with its own PAW files and its own energies of the elements. It then searched each for a lower electronic state, with the spin free and the atoms held. The structures, the band edges, any change in a larger supercell and any hydrogen-like estimate are taken from the first calculation, so those aren't checked. For a localised carrier only the closed shell at its structure was repeated, since its energy is taken from that.", "formation_energy_from_the_elements_in_mid_gap": {"VASP_eV": -6.73, "dft_eV": -6.9, "difference_as_percent": -2.5}, "search_by_charge": {"+4": "It found no state more than 0.05 eV lower.", "+2": "It found no state more than 0.05 eV lower."}}}, "HSE06": {"method": {"name": "HSE06 supercell at one k-point, with the atoms relaxed from where r²SCAN left them after a search in PBEsol, and corrected for its size, with r²SCAN's changes of energy in a larger supercell of 190 atoms", "program": "Our DFT code, after the semilocal runs in VASP 6.6.1, with our own scripts for the search, the relaxations and the size correction", "known_error": "As it's run here, against 9 measured levels of interstitials (all in Si or Ge), this method was 0.13 eV off on average, or 12% of the gap (28% at worst), where guessing mid-gap is 26% off. Any that it didn't find in the gap (2) count as at its edge. That missed our pass mark, since it lacked over a fifth of the levels. It gave no value for 1 more. The tests of the method as it's run here weren't blind: the calculation, and our rules for which values count, were refined after results on those cases had been seen, though nothing was fitted to them."}, "values": {"host_band_gap_eV": 5.13, "stable_charges": null, "transition_levels": [{"charges": "+4/+3", "above_valence_band_eV": 3.63, "below_conduction_band_eV": 1.5}, {"charges": "+3/+2", "above_valence_band_eV": 4.31, "below_conduction_band_eV": 0.82}, {"charges": "+2/+1", "above_valence_band_eV": null, "below_conduction_band_eV": null}, {"charges": "+1/0", "above_valence_band_eV": null, "below_conduction_band_eV": null}], "capture_of_a_carrier": {"charge_before": 3, "captures": "hole", "zero_phonon_line_eV": 3.63, "mean_phonon_energy_meV": 75, "emission_peak_if_radiative_eV": 2.66}}}, "DD-RSH-CAM": {"method": {"name": "DD-RSH-CAM supercell at one k-point, with the atoms relaxed from where r²SCAN left them after a search in PBEsol, and corrected for its size, with r²SCAN's changes of energy in a larger supercell of 190 atoms", "program": "Our DFT code, after the semilocal runs in VASP 6.6.1, with our own scripts for the search, the relaxations and the size correction", "known_error": "As it's run here, against 9 measured levels of interstitials (all in Si or Ge), this method was 0.23 eV off on average, or 20% of the gap (54% at worst), and mostly too high, where guessing mid-gap is 26% off. Any that it didn't find in the gap (2) count as at its edge. That missed our pass mark, since it lacked over a fifth of the levels. It gave no value for 1 more. The tests of the method as it's run here weren't blind: the calculation, and our rules for which values count, were refined after results on those cases had been seen, though nothing was fitted to them."}, "values": {"host_band_gap_eV": 6.19, "stable_charges": null, "transition_levels": [{"charges": "+4/+3", "above_valence_band_eV": 4.12, "below_conduction_band_eV": 2.07}, {"charges": "+3/+2", "above_valence_band_eV": 5.34, "below_conduction_band_eV": 0.86}, {"charges": "+2/+1", "above_valence_band_eV": null, "below_conduction_band_eV": null}, {"charges": "+1/0", "above_valence_band_eV": null, "below_conduction_band_eV": null}], "capture_of_a_carrier": {"charge_before": 3, "captures": "hole", "zero_phonon_line_eV": 4.12, "mean_phonon_energy_meV": 76, "emission_peak_if_radiative_eV": 2.94, "emission_width_at_300_K_eV": 0.75}}}}, "formation_energy_from_the_elements_in_mid_gap": {"about": "The guest comes from its element at 0 K, and any atom that it replaces returns to its own, so no compound limits their chemical potentials. The Fermi level is in the middle of HSE06's gap, and each method has its own lowest charge there. The elements have r²SCAN's structures and magnetic orders in each method, but for weak moments and moves worth under 0.05 eV, and any change that r²SCAN found in a larger supercell is added in each. Unless it's noted otherwise, the r²SCAN and rev-vdW-DF2 values are VASP's, shifted by our DFT code's difference from it on single points in r²SCAN. The HSE06 value comes from the same code and supercells as its levels, with no dispersion forces. The rev-vdW-DF2 value comes from single points in VASP on r²SCAN's structures and spins, at each charge within 0.5 eV of the lowest in r²SCAN. HSE06's and rev-vdW-DF2's formation energies haven't been checked against measurements. HSE06's value rests on elemental Ti, and a hybrid is poorly suited to a metal with partly filled d bands.", "r²SCAN": {"program": "VASP, shifted towards our DFT code", "charge": 4, "energy_eV": -6.9}, "HSE06": {"program": "our DFT code", "charge": 4, "energy_eV": -6.81, "by_charge_with_fermi_level_at_valence_band_top_eV": {"+4": -17.07, "+3": -13.44, "+2": -9.12}}, "rev-vdW-DF2": {"program": "VASP, shifted towards our DFT code", "charge": 4, "energy_eV": -6.33}, "agreement": {"on_the_sign": "they agree", "spread_eV": 0.57, "spread_as_percent_of_the_mean_size": 9}}, "explaining_quantities": {"about": "These are for the first supercell, and the charges that came out stable, except those whose energy is only an estimate. Each functional relaxes from the last one's structure, and stops once it's predicted to gain under 8 meV more (16 in r²SCAN, after its first step), so distances may be a few hundredths of an Å off its own minimum, or still the last one's. One k-point can split bonds that should be equal, by as much as 6% for a soft centre in a narrow gap, and so a splitting of that size doesn't show a real distortion. A guest's move off its site may be false too. Orbitals are Kohn–Sham ones at the supercell's one k-point, which misses the band edges, and count from that functional's own valence-band top with no correction for the cell's charge, so they aren't transition levels. The nearest atoms needn't all be bonded.", "host_band_edges_on_r²SCAN's_structure_with_the_mean_potentials_aligned": {"r²SCAN": {"valence_band_top_eV": 0.0, "conduction_band_bottom_eV": 3.94}, "HSE06": {"valence_band_top_eV": -0.71, "conduction_band_bottom_eV": 4.32}}, "host_static_permittivity_in_r²SCAN_principal_values": [24.3, 39.6, 39.6], "r²SCAN": {"moments_and_shares": "within VASP's atomic spheres", "by_charge": {"+4": {"is_settled": false, "nearest_atoms_Å": {"O": [1.89, 1.89, 1.91, 2.05, 2.09, 2.1]}, "largest_move_of_a_host_atom_Å": 3.03, "the_cell's_moment_μB": 0, "highest_filled_orbital": {"eV": -0.08, "percent_on_the_guest": 0}, "lowest_empty_orbital": {"eV": 3.59, "percent_on_the_guest": 28}}, "+3": {"is_settled": false, "nearest_atoms_Å": {"O": [1.93, 2.01, 2.03, 2.08, 2.1, 2.11]}, "largest_move_of_a_host_atom_Å": 3.06, "percent_of_the_trapped_carrier_on_the_guest": 76}, "+2": {"is_settled": false, "nearest_atoms_Å": {"O": [1.99, 1.99, 1.99, 2.05, 2.05, 2.06], "Li": [2.39], "Nb": [2.43]}, "largest_move_of_a_host_atom_Å": 0.49, "the_cell's_moment_μB": 0, "highest_filled_orbital": {"eV": 2.77, "percent_on_the_guest": 34}, "lowest_empty_orbital": {"eV": 3.79, "percent_on_the_guest": 3}}}}, "HSE06": {"moments_and_shares": "Hirshfeld's and Voronoi's, in our DFT code", "by_charge": {"+4": {"is_settled": false, "nearest_atoms_Å": {"O": [1.89, 1.9, 1.92, 2.04, 2.08, 2.09]}, "largest_move_of_a_host_atom_Å": 3.04, "the_cell's_moment_μB": 0, "highest_filled_orbital": {"eV": -0.07, "percent_on_the_guest": 0}, "lowest_empty_orbital": {"eV": 4.87, "percent_on_the_guest": 26}}, "+3": {"is_settled": false, "nearest_atoms_Å": {"O": [1.95, 2.04, 2.07, 2.08, 2.1, 2.11]}, "largest_move_of_a_host_atom_Å": 3.07, "the_cell's_moment_μB": 1, "moment_on_the_guest_μB": 0.81, "highest_filled_orbital": {"eV": 3.12, "percent_on_the_guest": 72}, "lowest_empty_orbital": {"eV": 5.0, "percent_on_the_guest": 1}}, "+2": {"is_settled": false, "nearest_atoms_Å": {"O": [1.97, 1.97, 1.97, 2.08, 2.08, 2.09], "Nb": [2.38], "Li": [2.39]}, "largest_move_of_a_host_atom_Å": 0.5, "the_cell's_moment_μB": 0, "highest_filled_orbital": {"eV": 3.08, "percent_on_the_guest": 34}, "lowest_empty_orbital": {"eV": 5.09, "percent_on_the_guest": 2}}}}, "DD-RSH-CAM": {"moments_and_shares": "Hirshfeld's and Voronoi's, in our DFT code", "by_charge": {"+4": {"is_settled": false, "nearest_atoms_Å": {"O": [1.88, 1.9, 1.91, 2.02, 2.06, 2.06]}, "largest_move_of_a_host_atom_Å": 3.04, "the_cell's_moment_μB": 0, "highest_filled_orbital": {"eV": -0.05, "percent_on_the_guest": 0}, "lowest_empty_orbital": {"eV": 6.0, "percent_on_the_guest": 7}}, "+3": {"is_settled": false, "nearest_atoms_Å": {"O": [1.95, 2.06, 2.07, 2.09, 2.09, 2.11]}, "largest_move_of_a_host_atom_Å": 3.06, "the_cell's_moment_μB": 1, "moment_on_the_guest_μB": 0.86, "highest_filled_orbital": {"eV": 2.55, "percent_on_the_guest": 76}, "lowest_empty_orbital": {"eV": 6.07, "percent_on_the_guest": 0}}, "+2": {"is_settled": false, "nearest_atoms_Å": {"O": [1.96, 1.96, 1.96, 2.08, 2.08, 2.09], "Nb": [2.37], "Li": [2.39]}, "largest_move_of_a_host_atom_Å": 0.52, "the_cell's_moment_μB": 0, "highest_filled_orbital": {"eV": 3.36, "percent_on_the_guest": 34}, "lowest_empty_orbital": {"eV": 6.17, "percent_on_the_guest": 1}}}}}, "structure": {"host": {"relaxed_in": "r²SCAN", "relaxed_by": "our DFT code", "cell": {"a": 5.138, "c": 13.884}, "sites": [["Li", "6a", 0, 0, 0], ["Nb", "6a", 0, 0, 0.2181], ["O", "18b", 0.0448, 0.3435, 0.2812]], "starting_structure": "a measured one from the Crystallography Open Database"}, "defect_in_r²SCAN": {"supercell_vectors_Å": [[-5.138, -8.899, 0.0], [-10.275, 0.0, 0.0], [-5.138, -2.966, -9.256]], "the_16_nearest_atoms_from_the_guest_by_charge_Å": {"+4, not settled": [["O", 0.84, 1.52, -0.74], ["O", 0.82, -1.53, -0.76], ["O", -1.76, -0.01, -0.75], ["O", 1.47, 0.13, 1.42], ["O", -0.65, -1.37, 1.43], ["O", -0.87, 1.28, 1.42], ["Li", -0.07, 2.95, 0.6], ["Nb", -0.03, 0.0, 3.04], ["Nb", 2.62, 1.56, 0.63], ["Nb", 0.0, -3.08, 0.66], ["Nb", -2.71, 1.49, 0.62], ["O", -1.64, 2.73, -0.8], ["O", 3.2, 0.05, -0.77], ["O", -1.58, -2.87, -0.78], ["Nb", 2.64, -1.49, -1.72], ["O", 1.64, -0.2, -3.1]], "+3, not settled": [["O", 0.9, 1.52, -0.76], ["O", -1.83, -0.05, -0.82], ["O", 0.86, -1.65, -0.82], ["O", -0.63, -1.42, 1.38], ["O", -0.86, 1.28, 1.43], ["O", 1.55, 0.08, 1.42], ["Li", -0.02, 2.93, 0.57], ["Nb", 0.01, -0.04, 2.99], ["Nb", -2.67, 1.44, 0.58], ["Nb", 2.65, 1.49, 0.61], ["Nb", 0.03, -3.11, 0.61], ["O", -1.6, 2.68, -0.82], ["O", 3.23, 0.01, -0.81], ["O", -1.57, -2.93, -0.82], ["Nb", 2.6, -1.55, -1.71], ["Nb", -2.57, -1.63, -1.72]], "+2, not settled": [["O", -0.65, 1.51, -1.11], ["O", -0.97, -1.34, -1.11], ["O", 1.65, -0.19, -1.1], ["O", -1.71, 0.02, 1.13], ["O", 0.89, 1.47, 1.13], ["O", 0.84, -1.5, 1.13], ["Li", 0.0, -0.01, 2.39], ["Nb", 0.01, 0.0, -2.43], ["Li", -2.6, 1.52, -0.44], ["Li", 2.62, 1.49, -0.45], ["Nb", -2.6, -1.58, 0.23], ["Li", 0.0, -3.02, -0.43], ["Nb", -0.03, 3.05, 0.24], ["Nb", 2.67, -1.49, 0.24], ["O", -1.66, 2.78, 1.17], ["O", -1.57, -2.85, 1.18]]}}}, "notes": {"on all the methods": ["Charges from +4 to +2 were calculated, in a supercell of 80 atoms whose images lie 10.3 Å apart. There, at one mean-value k-point, away from Γ, VASP relaxed 53 defect structures with PBEsol, and then, with r²SCAN, the best at each charge that the defect held. A relaxation stops, often at its first step in the second functional, once it is predicted to gain under 4 meV more in the first or 8 meV in the second (16 after its first step), and that gain is counted. One that runs out of steps may have up to 50 meV left. The size correction (after Kumagai and Oba) uses a static permittivity of 24 to 40 by axis. Of the structures in PBEsol, 36 began from random places, at charges of +4, +3 and +2. Where PBEsol left other forms near the best there, the lowest few were relaxed in r²SCAN too. Last, three in PBEsol began from the best structure of a nearby charge, which led to a lower state at a charge of +3. That stage, with its finds carried to nearby charges, lowered the first supercell's own state by 0.34 eV at +3.", "Only its likeliest places and some random ones were calculated, so a lower one may have been missed.", "A guest that takes a host atom's site, and leaves that atom between the others, can count as this defect too, but the search often misses such forms. The values aren't compared with those of the two as separate defects, which may cost less.", "At a charge of +4 and +3 it has in effect taken one Li's site in the first supercell, so the atom without a site is the host's.", "Only the nearest neighbours are listed, so longer bonds may be left out.", "Every value leaves out spin–orbit coupling, which in r²SCAN narrows the host's gap by 0.04 eV (1%).", "The host was relaxed with its symmetry kept. On a coarser k-mesh that both codes took, VASP's gap with the supercell's PAW files differs from our DFT code's in HSE06 by −0.108 eV (−2.2%), and in DD-RSH-CAM by −0.125 eV (−2.1%). The conduction-band bottom is set by our DFT code's gap, so depths below it from VASP's cells would change by as much against VASP's own.", "DD-RSH-CAM's share of exact exchange comes from the electronic permittivity in r²SCAN, and wasn't made self-consistent. Fitted to the screening in the random-phase approximation on r²SCAN's bands, its inverse range is 1.40 Å⁻¹.", "The search can still miss a lower structure. In 91 settled defects of a random sample, twelve further random starting structures at each charge that they held lowered the least energy at some Fermi level by over 0.1 eV in 11, in r²SCAN's first supercell. The median of those falls was 0.4 eV (17% of the gap), and the largest 1.9 eV. Counting unstable charges too, 27 of 424 states fell by over 0.1 eV. This record's values include no such further random structures.", "At a charge of +3, the search's last stage replaced its earlier state, for a gain of under 0.5 eV. That earlier state could still be the lower in a larger supercell or a hybrid.", "To scale any error here, 0.1 eV is 2% of this crystal's gap in HSE06. The tests and other runs of ours that the methods' notes cite mostly used earlier builds of the programs."], "on r²SCAN": ["Aligned by the mean electrostatic potential, HSE06's valence-band top lies 0.71 eV below r²SCAN's, and its conduction-band bottom 0.38 eV above r²SCAN's, whose gap is 3.94 eV with the supercell's settings. Unless it is said below, a deep level stays put while those edges move, so its depth changes by that edge's shift.", "With r²SCAN, VASP also relaxed the states that are stable or nearly so in a larger supercell, of 190 atoms whose images lie 13.7 Å apart, and corrected them likewise. That changed their energies by +0.21 eV at +4, +0.04 eV at +3, +0.04 eV at +3 with the electron trapped and +0.08 eV at +2. The results include those changes, while the structures are the first cell's. Any other charge takes the change of the nearest one that was repeated without a trapped carrier. Counting from the valence-band top, the first cell alone gave (+4/+3) at 3.85 eV; (+3/+2) unsettled at 4.14 eV; (+2/+1) not settled; (+1/0) not settled. Not all of that is settled. A still larger cell might move (+4/+3) and the formation energy by up to as much again, either way.", "The charges' crossing (+4/+2) lies 3.93 eV above the valence-band top. The level (+2/+1) isn't settled: at a charge of +1, its electron might trap itself in so polar a crystal, and no distortion that would trap it was calculated. It isn't known whether the defect can turn negative.", "At a charge of +4, it has 6 O at 1.89 to 2.10 Å, and one Li atom has moved 3.0 Å away from it. At a charge of +2, it has 6 O at 1.99 to 2.06 Å and 1 Li at 2.39 Å. At a charge of +3 the defect has the localised electron. 76% of its orbital is on one Ti. The Ti's 6 bonds to O, of 1.89 to 2.10 Å, change by between −0.01 and +0.14 Å.", "From its element at 0 K, whatever else that would form, it costs 2.89 eV less.", "The following capture's numbers are only for information, and aren't settled, since the energy of one of its two charges isn't. At a charge of +3 the defect can capture a hole from the valence-band top, which frees 3.68 eV. The atoms then move, by 1.5 amu^½ Å in mass-weighted distance, and give 0.82 eV to phonons, so the emission peaks at 2.86 eV. That relaxation includes its change of −0.21 eV from the first supercell to the larger one in r²SCAN, since that cell changed the two charges' energies unequally. Of the first supercell's 1.03 eV, 0.52 eV is the correction for the cell's size, mostly for the ions' polarisation beyond it. The motion and its forces are only those within the cell. By the forces that set off that motion, the phonons' mean energy is 75 meV, and so the Huang–Rhys factor is 11. That makes the band 0.59 eV wide at half its height in the cold, and 0.62 eV at 300 K. The two states' parabolas cross 2.5 eV up, which is the classical barrier to capture without light. Any error in HSE06's gap passes into these energies.", "Where Ti has a partly filled d or f shell, its levels are less sure, since r²SCAN misplaces such a shell.", "These further numbers aren't settled. With a calculated band mass of 1.1 free-electron masses, a hydrogen-like model would bind the electron at a charge of +1 by roughly 0.053 eV.", "At a charge of +3 the electron settles deeply on Ti, whose empty levels r²SCAN may put far too low, so that charge's energy and levels aren't settled. Whether a charge more negative than +1 is stable isn't known, since that turns on an energy that this method can't give.", "These numbers aren't settled, and are only for information. The charges that came out stable are +4, +3, +2, +1 and 0. With the Fermi level at the valence-band top, the formation energy came out at −10.38 eV at a charge of +3, −1.22 eV or less at +1 and 3.80 eV or less at 0. A bound isn't a run's energy, but that of the next charge with a weakly bound carrier added. A localised carrier's energy is from an orbital of the distorted cell without it, and moves with its band edge from r²SCAN to HSE06. Counted from the valence-band top, the runs put the level (+4/+3) at 3.68 eV and the level (+3/+2) at 4.18 eV.", "O₂ is taken as no richer than at 1000 K and 1 bar, and all else is at 0 K. With the Fermi level less than 3.52 eV above the valence-band top its energy is below zero, so it would form until it had pushed the Fermi level back.", "In such a compound of Nb, HSE06's gap may be too wide as well as too narrow, and the levels' depths err with it. The edges' error also passes into the formation energies of charged states, and of those with a shallow or localised carrier.", "The chemical potentials rest on energies at 0 K in r²SCAN, by our DFT code, of the elements, the host and any competing phases, each relaxed within its symmetry and searched for lower magnetic states in small cells. Those phases were picked from lists of known and predicted crystals by earlier calculations and learned potentials' estimates, so one may have been missed. Unmeasured cells that seem to be only the host with a little of the guest weren't counted."], "on HSE06": ["Our DFT code then relaxed the perfect cell and four of the defect's structures in HSE06, on the same lattice. The perfect cell's atoms moved by up to 0.06 Å, which gained 0.96 eV, and the defect's structures were given the same moves beforehand. The valence-band top and the gap of 5.13 eV are HSE06's by our DFT code for the crystal's own cell, whose atoms were relaxed likewise, but on a k-mesh and with its symmetry kept. That widened the gap by 0.10 eV.", "At each structure's end our DFT code searched for a lower electronic state, with the net spin free. The atoms were held in that search, so it can miss a state that is lower only once they have moved. For the states that count it found none more than 0.03 eV lower.", "With r²SCAN, VASP also relaxed the states that are stable or nearly so in a larger supercell, of 190 atoms whose images lie 13.7 Å apart, and corrected them likewise. That changed their energies by +0.21 eV at +4, +0.04 eV at +3 and +0.08 eV at +2. HSE06 wasn't run in that cell, and its energies at those charges are given the same changes. A still larger cell might move a level by up to as much again, either way. Any other charge takes the change of the nearest one that was repeated without a trapped carrier. Where its own electron is spread and not trapped, that state takes the change of the one without it.", "As the Fermi level rises through the gap, the defect's charge seems to go from +4 to +3, then +2, then +1, then 0. (+4/+3) lies 3.63 eV above the valence-band top and 1.50 eV below the conduction-band bottom. (+3/+2) lies 4.31 eV above the valence-band top and 0.82 eV below the conduction-band bottom. (+2/+1) isn't settled: at a charge of +1, its electron might trap itself in so polar a crystal, and no distortion that would trap it was calculated. (+1/0) isn't settled: at a charge of +1, its electron might trap itself in so polar a crystal, and no distortion that would trap it was calculated. It isn't known whether the defect can turn negative.", "Counting from the valence-band top, the study from r²SCAN's energies, in HSE06's gap of 5.03 eV on r²SCAN's structure, has (+4/+3) at 3.68 eV; (+3/+2) unsettled at 4.18 eV; (+2/+1) not settled; (+1/0) not settled. That study's energy at a charge of +3 isn't plain r²SCAN's, whose self-interaction tends to spread a carrier. The trapped electron's energy is taken from its orbital, as calculated in the same structure without that carrier. Not all of that study's levels are settled.", "At a charge of +4, it has 6 O at 1.89 to 2.09 Å, and one Li atom has moved 3.0 Å away from it. At a charge of +3, with one unpaired electron and 80% of the atoms' spin on one Ti, it has 6 O at 1.95 to 2.11 Å, and one Li atom has moved 3.1 Å away from it. At a charge of +2, it has 6 O at 1.97 to 2.09 Å, 1 Nb at 2.38 Å and 1 Li at 2.39 Å.", "The defect's own relaxation in HSE06 gained 0.12 eV at +4, 0.04 eV at +3 and 0.06 eV at +2. With self-interaction taken out, the study in r²SCAN traps an electron 1.35 eV from the conduction-band bottom, at a charge of +3. Methods can differ by half an eV or more on such a carrier, even on one structure.", "At a charge of +3 the defect can capture a hole from the valence-band top, which frees 3.63 eV. The atoms then move, by 1.6 amu^½ Å in mass-weighted distance, and give 0.97 eV to phonons, so the emission peaks at 2.66 eV. That relaxation includes its change of −0.21 eV from the first supercell to the larger one in r²SCAN, since that cell changed the two charges' energies unequally. The motion and its forces are only those within the cell. By the forces that set off that motion, the phonons' mean energy is 75 meV, and so the Huang–Rhys factor is 13. That makes the band 0.64 eV wide at half its height in the cold, and 0.67 eV at 300 K. The two states' parabolas cross 1.8 eV up, which is the classical barrier to capture without light. Any error in HSE06's gap passes into these energies. Stiff modes rule the phonons' mean energy, so the Huang–Rhys factor is a lower bound. This isn't the light of a transition within Ti's own d or f shells, which wasn't calculated. This hybrid's light, as it's calculated here, wasn't checked against measurement.", "Where Ti has a partly filled d or f shell, its levels are less sure, since its starting structures and spins come from semilocal functionals, and a hybrid too can misplace such a shell.", "In such a compound of Nb, HSE06's gap may be too wide as well as too narrow, and the levels' depths err with it."], "on DD-RSH-CAM": ["Our DFT code then relaxed the perfect cell and four of the defect's structures in DD-RSH-CAM, on the same lattice. The perfect cell's atoms moved by up to 0.08 Å, which gained 1.75 eV, and the defect's structures were given the same moves beforehand. The valence-band top and the gap of 6.19 eV are DD-RSH-CAM's by our DFT code for the crystal's own cell, whose atoms were relaxed likewise, but on a k-mesh and with its symmetry kept. That widened the gap by 0.16 eV. DD-RSH-CAM's share of exact exchange falls from 100% at short range to 20% at long range, which is the inverse of the crystal's electronic permittivity, and is half way between at 0.3 Å. Where a band edge is made of d levels whose shell isn't full, DD-RSH-CAM's gap can be far too wide: by 1 to 3 eV in the monoxides from MnO to NiO (Liu et al., 2020, J. Phys.: Condens. Matter 32, 015502). In our tests it is 0.7 eV too wide in TiO₂, whose shell is empty, and in LiCoO₂, whose cobalt has no moment, it is 6.5 eV where HSE06 gives 4.2.", "At each structure's end our DFT code searched for a lower electronic state, with the net spin free. The atoms were held in that search, so it can miss a state that is lower only once they have moved. For the states that count it found none more than 0.03 eV lower.", "With r²SCAN, VASP also relaxed the states that are stable or nearly so in a larger supercell, of 190 atoms whose images lie 13.7 Å apart, and corrected them likewise. That changed their energies by +0.21 eV at +4, +0.04 eV at +3 and +0.08 eV at +2. DD-RSH-CAM wasn't run in that cell, and its energies at those charges are given the same changes. A still larger cell might move a level by up to as much again, either way. Any other charge takes the change of the nearest one that was repeated without a trapped carrier. Where its own electron is spread and not trapped, that state takes the change of the one without it.", "As the Fermi level rises through the gap, the defect's charge seems to go from +4 to +3, then +2, then +1, then 0. (+4/+3) lies 4.12 eV above the valence-band top and 2.07 eV below the conduction-band bottom. (+3/+2) lies 5.34 eV above the valence-band top and 0.86 eV below the conduction-band bottom. (+2/+1) isn't settled: at a charge of +1, its electron might trap itself in so polar a crystal, and no distortion that would trap it was calculated. (+1/0) isn't settled: at a charge of +1, its electron might trap itself in so polar a crystal, and no distortion that would trap it was calculated. It isn't known whether the defect can turn negative.", "Counting from the valence-band top, the study from r²SCAN's energies, in HSE06's gap of 5.0 eV, has (+4/+3) at 3.68 eV; (+3/+2) unsettled at 4.18 eV; (+2/+1) not settled; (+1/0) not settled. That puts (+4/+3) 1.35 eV below HSE06's conduction-band bottom. That study's energy at a charge of +3 isn't plain r²SCAN's, whose self-interaction tends to spread a carrier. The trapped electron's energy is taken from its orbital, as calculated in the same structure without that carrier. Not all of that study's levels are settled.", "At a charge of +4, it has 6 O at 1.88 to 2.06 Å, and one Li atom has moved 3.0 Å away from it. At a charge of +3, with one unpaired electron and 85% of the atoms' spin on one Ti, it has 6 O at 1.95 to 2.11 Å, and one Li atom has moved 3.1 Å away from it. At a charge of +2, it has 6 O at 1.96 to 2.09 Å and 1 Nb at 2.37 Å.", "The defect's own relaxation in DD-RSH-CAM gained 0.26 eV at +4, 0.14 eV at +3 and 0.11 eV at +2. With self-interaction taken out, the study in r²SCAN traps an electron 1.35 eV from the conduction-band bottom, at a charge of +3. Methods can differ by half an eV or more on such a carrier, even on one structure.", "At a charge of +3 the defect can capture a hole from the valence-band top, which frees 4.12 eV. That relaxation includes its change of −0.21 eV from the first supercell to the larger one in r²SCAN, since that cell changed the two charges' energies unequally. Of the first supercell's 1.39 eV, 0.51 eV is the correction for the cell's size, mostly for the ions' polarisation beyond it. The motion and its forces are only those within the cell. By the forces that set off that motion, the phonons' mean energy is 76 meV, and so the Huang–Rhys factor is 16. That makes the band 0.71 eV wide at half its height in the cold, and 0.75 eV at 300 K. The two states' parabolas cross 1.8 eV up, which is the classical barrier to capture without light. Any error in DD-RSH-CAM's gap passes into these energies. Stiff modes rule the phonons' mean energy, so the Huang–Rhys factor is a lower bound. This isn't the light of a transition within Ti's own d or f shells, which wasn't calculated. This hybrid's light, as it's calculated here, wasn't checked against measurement.", "Where Ti has a partly filled d or f shell, its levels are less sure, since its starting structures and spins come from semilocal functionals, and a hybrid too can misplace such a shell."]}, "run_times": ["HSE06 single point, with a search for lower states, in our DFT code, 2 runs (80 to 81 atoms): 127 to 359 s each on 8 vCPUs (AMD EPYC).", "HSE06 relaxation, with a search for lower states, in our DFT code, 5 runs (80 to 81 atoms): 281 to 1,998 s each on 8 vCPUs (AMD EPYC, Intel Xeon).", "HSE06 band edges of the host in our DFT code (10 atoms): 14 s on 16 vCPUs (AMD EPYC).", "HSE06 relaxation of the host's own cell in our DFT code (10 atoms): 31 s on 8 vCPUs (AMD EPYC).", "HSE06 band edges of the host in our DFT code (10 atoms): 104 s on 8 vCPUs (Intel Xeon).", "DD-RSH-CAM single point, with a search for lower states, in our DFT code, 2 runs (80 to 81 atoms): 249 to 384 s each on 8 vCPUs (AMD EPYC, Intel Xeon).", "DD-RSH-CAM relaxation, with a search for lower states, in our DFT code, 5 runs (80 to 81 atoms): 386 to 6,043 s each on 8 vCPUs (AMD EPYC, Intel Xeon).", "DD-RSH-CAM band edges of the host in our DFT code (10 atoms): 30 s on 16 vCPUs (AMD EPYC).", "DD-RSH-CAM relaxation of the host's own cell in our DFT code (10 atoms): 57 s on 8 vCPUs (AMD EPYC).", "DD-RSH-CAM band edges of the host in our DFT code (10 atoms): 84 s on 8 vCPUs (Intel Xeon).", "HSE06 single point of a reference in our DFT code (2 atoms): 37 s on 8 vCPUs (AMD EPYC).", "r²SCAN single point, with a search for lower states, in our DFT code, 4 runs (80 to 81 atoms): 29 to 212 s each on 8 vCPUs (AMD EPYC, Intel Xeon).", "r²SCAN single point of a reference in our DFT code (2 atoms): 6 s on 8 vCPUs (AMD EPYC)."]}